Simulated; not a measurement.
{"formula": "La2ScGe2", "space_group": "P4/mbm", "property": "magnetic ground state among collinear orders", "method": {"name": "r²SCAN", "program": "dft", "known_error": "On metals with no moment on V to Ni or in an f shell in our tests, it told rightly whether a magnet has a net moment or is an antiferromagnet in 4 of 7, gave moments to 7 of 18 that have no magnetic order, and made weak magnets' moments several times too large. Its competing phases and elements may have used any of our builds. Put on one zero, their energies agreed within 0.13 meV per atom in nine of ten, but about one magnetic run in fifty ended in another state."}, "notes": ["The moments are spins alone, and a site's is that within a sphere whose radius is about 0.4 of its atom's shortest bond.", "The polarisation is averaged over about 0.1 eV."], "caution": "Some of these results are doubtful; see the notes after them.", "structure": {"cell": {"a": 7.587, "c": 4.561}, "sites": [["La", "4g", 0.1754, 0.6754, 0], ["Sc", "2b", 0, 0, 0.5], ["Ge", "4h", 0.3756, 0.8756, 0.5]], "relaxed_in": "r²SCAN", "starting_structure": "a calculated one from the Alexandria database"}, "values": {"magnetic_order": "ferromagnetic", "kind_of_order_is_decided_in_this_method": true, "net_moment_μB_per_formula_unit": 0.56, "magnetisation_T": 0.05, "site_moments_μB": {"La": 0.05, "Sc": 0.2}, "spin_polarisation_at_fermi_level_percent": 13, "list_of_orders": [{"order": "parallel spins", "energy_meV_per_magnetic_atom": 0}, {"order": "no moments", "energy_meV_per_magnetic_atom": 3.0}]}, "ground_state": {"method": "r²SCAN", "program": "dft", "energy_above_hull_meV_per_atom": 61}, "notes_on_the_results": {"notes": ["By their coarse meshes of k-points, the list's energies can be several meV off.", "DFT often gives a metal weak moments that the real one lacks, so this one's may not be real.", "This is the lowest state found from seven collinear starts. The list's distances and energies, per Sc, are from rougher runs with fewer k-points, on the structure relaxed from parallel spins. With the two compared states relaxed and with the full k-points, the best other state lies 7.7 meV per Sc higher."]}}